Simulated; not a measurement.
{"title": "Electromigration barriers: the Rh vacancy on RhSi(100)", "crystal": {"formula": "RhSi", "structure": "B20", "space group": "P2_13 (198)", "r²SCAN conventional cell's edges in Å, and its angles": [4.683, 4.683, 4.683, 90.0, 90.0, 90.0]}, "face": "An ideal cut, bare and relaxed, with no search for a reconstruction or segregation. It has Rh and Si outermost. Of this plane's 2 ideal cuts it's the lowest in r²SCAN, at the exact composition. Of the 5 densest lattice planes that were compared, this has the lowest r²SCAN surface energy, as the mean of a cut's two sides. Those cuts are all between whole layers. A face with only part of its top layer wasn't among them, and can be lower.", "method": "Plane-wave PAW DFT, in a periodic slab of 80 atoms, 7.8 Å thick, with its lowest layers held, about 15 Å of vacuum and a dipole correction, at the perfect crystal's lattice at 0 K, with no spin–orbit coupling or zero-point energy. The learned potential PET-MAD proposed the starting structures, and gives none of the values. Structures and vibrations are r²SCAN's, without spin, with 0.25 eV of Gaussian smearing and k-points about 0.21 Å⁻¹ apart. Energies are single points on an interpolated mesh that is twice as fine, extrapolated from 0.15 eV of smearing to none, each with a search for lower electronic and magnetic states at 0.30 Å⁻¹. PBEsol and RPBE take those structures, scaled to their own volumes of the crystal. The smooth cutoff's middle is 450 eV in r²SCAN and 360 eV in the others. The vibrations of the saddle of hop 6 and the saddle of hop 8 were run separately, in 15 minutes on an H100, and aren't among its listed runs.", "lab_check": "This method missed its lab check. The main method differed from 11 measured barriers of a metal's own adatom, on faces of Al, Cu, Ir, Rh and W, by 22% on average (9 too high), and gave no value for 1 more. Our limit for passing is 20%. Vacancies, formation energies and compounds' faces are unchecked.", "our_tests": "In r²SCAN, on pure metals, larger slabs moved 47 defects' easiest barriers on average by 5% of their mean size (0.29 eV at most, and 8 by over 10%), their formation energies by 10% (0.22 eV, and 22), and 39 activation energies by 4% (0.28 eV, and 7). Denser k-points moved barriers and activation energies by under 1% on average, and δD's prefactor by up to twofold. Compounds' faces weren't tested so. A search can miss a lower form or route. ", "about": "As this defect travels it carries 1 Rh atom the other way. A migration barrier is the highest saddle of the lowest route found on which the defect advances without end, over the lowest form that has the same atoms, which needn't lie on that route. How much it carries depends on its number too, so the activation energy adds its formation energy, with atoms taken from or given to the bulk. That is an effective energy at 300 °C, with the chemical potentials that the bulk's single defects set at the exact composition. δD is its number per area in equilibrium, with its vibrations' entropy, times its diffusion coefficient and an atom's volume, on a terrace with no steps or thermal expansion. Neither δD nor the activation energy is given where it forms for under 0.15 eV in this slab, since a face with so cheap a defect wouldn't stay as it was cut. Rates are from classical harmonic transition-state theory, with the forms in equilibrium with each other, and are poor for barriers under about 0.15 eV. All methods use r²SCAN's vibrations of all the free atoms, in which any mode under 0.8 THz counts as that, but for a saddle's unstable one. Diffusion is that of a walk on the listed hops. A hop with no prefactor of its own takes that of r²SCAN's limiting one, and a form with no vibrations of its own takes the entropy of r²SCAN's lowest. The walk's count of parallel paths can be threefold off. The temperatures stand for a working chip, an accelerated test and the hottest step in making its wiring, at zero pressure. The current's force isn't calculated here. Lengths are in Å, volumes in Å³, charges in e and moments in μB. Bader charges are rough, and are left out where the program found their basins unstable.", "search": {"about": "The potential tried hops of near atoms of either element into an empty site, and of two in a chain where one alone fell back. The defect had to stay within about 5 Å across, with at most three further misplaced atoms or empty sites, and no deeper than 1.6 Å. It sought no saddle over 7 eV. r²SCAN screened the likely hops by single points, and refined the lowest routes by climbing-image elastic bands.", "on the potential": {"forms": 37, "elastic bands": 160}, "in r²SCAN": {"single points": 29, "relaxations": 7, "elastic bands": 13}}, "supercell": [[4.6829, -9.3657, 0.0], [9.3657, 4.6829, 0.0], [0.0, 0.0, 23.0]], "top layers of the clean face, in r²SCAN": {"Si": {"mean Bader charge": 0.7}, "Rh": {"mean Bader charge": -0.8}}, "forms, with energies over each method's lowest": [{"form": 1, "energy, eV": {"r²SCAN": 0.0, "PBEsol": 0.0, "RPBE": 0.0}, "in r²SCAN": {"parts": [{"part": "Rh vacancy", "site's depth under the top": 0.0, "neighbours": {"Si": "2 at 2.42, 1 at 2.57, 1 at 2.66, 1 at 2.73", "Rh": "1 at 2.66, 1 at 2.78, 1 at 2.85"}, "neighbours in the perfect cell": {"Si": "2 at 2.40, 1 at 2.42, 1 at 2.45, 1 at 2.53", "Rh": "1 at 2.82, 1 at 2.91, 1 at 2.93"}, "neighbours' mean Bader charges": {"Si": 0.71, "Rh": -0.81}}], "structure": {"elements, in order": "Si15Rh15Si25Rh24", "positions": [[6.2845, -6.2844, 6.5252], [3.0813, 0.7398, 7.387], [5.4227, -7.7641, 8.8667], [6.2845, -1.6016, 6.5252], [7.7642, -3.9431, 7.387], [5.4227, -3.0813, 8.8667], [6.2845, 3.0813, 6.5252], [7.7642, 0.7398, 7.387], [5.4227, 1.6016, 8.8667], [10.9673, -1.6016, 6.5252], [12.447, -3.9431, 7.387], [10.1055, -3.0813, 8.8667], [1.6016, -1.6016, 6.5252], [3.0813, -3.9431, 7.387], [10.1055, 1.6016, 8.8667], [5.3975, -8.6511, 6.5], [8.6511, -6.3097, 7.4122], [6.3097, -5.3975, 8.8414], [5.3975, -3.9683, 6.5], [8.6511, -1.6269, 7.4122], [6.3097, -0.7147, 8.8414], [5.3975, 0.7146, 6.5], [8.6511, 3.056, 7.4122], [10.9925, -5.3975, 8.8414], [10.0803, -3.9683, 6.5], [3.9682, -6.3097, 7.4122], [10.9925, -0.7147, 8.8414], [10.0803, 0.7146, 6.5], [3.9682, -1.6269, 7.4122], [1.6268, -0.7147, 8.8414], [8.6298, -5.4202, 9.6845], [6.3043, -6.2858, 11.2535], [3.0793, 0.7516, 12.0442], [5.5041, -7.7142, 13.5767], [8.6588, -5.1187, 14.2455], [8.6345, -0.7258, 9.6701], [6.2832, -1.574, 11.211], [7.7369, -3.9098, 12.0587], [5.4261, -3.0859, 13.6637], [8.5931, -0.6153, 14.2639], [8.628, 3.9536, 9.6752], [6.2908, 3.1134, 11.2074], [7.7782, 0.7706, 12.0516], [5.5925, 1.6766, 13.504], [8.6623, 4.0636, 14.2708], [3.9532, -5.4145, 9.6757], [10.951, -1.5904, 11.2054], [12.4537, -3.9171, 12.0714], [10.1518, -3.0346, 13.6547], [3.9229, -5.3361, 14.264], [3.9465, -0.7296, 9.6705], [1.6091, -1.5751, 11.1989], [3.08, -3.9497, 12.0349], [10.1347, 1.615, 13.6027], [3.9495, -0.8869, 14.2889], [7.736, -7.7279, 9.7357], [5.3815, -8.6233, 11.1485], [8.6508, -6.363, 12.1606], [6.3215, -5.4232, 13.5217], [7.7322, -3.0623, 9.7262], [5.4144, -3.9486, 11.1851], [8.6262, -1.5616, 12.0037], [6.2198, -0.6465, 13.5105], [7.7687, -2.9594, 14.2602], [7.7385, 1.6258, 9.7218], [5.4122, 0.7674, 11.1666], [8.6704, 3.1073, 12.031], [10.9856, -5.3514, 13.4976], [7.8477, 1.665, 14.2979], [12.3909, -3.063, 9.7381], [10.0303, -3.9725, 11.1894], [3.963, -6.2616, 12.0108], [10.9371, -0.7237, 13.4729], [12.5414, -3.0279, 14.2945], [3.053, -3.0717, 9.7159], [10.0869, 0.756, 11.1778], [3.967, -1.6217, 11.9822], [1.7025, -0.5981, 13.4759], [3.0673, -3.11, 14.2712]]}}}, {"form": 2, "energy, eV": {"r²SCAN": 0.34, "PBEsol": 0.43, "RPBE": 0.27}, "in r²SCAN": {"parts": [{"part": "Rh vacancy", "site's depth under the top": 0.8}]}}, {"form": 3, "energy, eV": {"r²SCAN": 0.8, "PBEsol": 0.94, "RPBE": 0.73}, "in r²SCAN": {"parts": [{"part": "Si vacancy", "site's depth under the top": 0.7}, {"part": "Si on Rh's site", "site's depth under the top": 0.0}], "the parts' distances from each other, from an antisite's lattice site": [2.45]}}, {"form": 4, "energy, eV": {"r²SCAN": 1.26, "PBEsol": 1.54, "RPBE": 1.15}, "in r²SCAN": {"parts": [{"part": "Si vacancy", "site's depth under the top": 0.7}, {"part": "Rh vacancy", "site's depth under the top": 0.0}, {"part": "Si adatom", "height over the top": 1.25, "straight beneath": "no atom", "neighbours": {"Si": "1 at 2.39, 1 at 2.45", "Rh": "1 at 2.65, 1 at 2.68, 1 at 2.77"}}], "the parts' distances from each other": [2.45, 4.14, 4.54]}}, {"form": 5, "energy, eV": {"r²SCAN": 1.32, "PBEsol": 1.6, "RPBE": 1.24}, "in r²SCAN": {"parts": [{"part": "Rh vacancy", "site's depth under the top": 0.0}], "other atoms far off any site, with that distance": [["Si", 1.78], ["Si", 1.1], ["Rh", 0.97]]}}, {"form": 6, "energy, eV": {"r²SCAN": 1.33, "PBEsol": 1.54, "RPBE": 1.2}, "in r²SCAN": {"parts": [{"part": "Si vacancy", "site's depth under the top": 0.7}, {"part": "Si on Rh's site", "site's depth under the top": 0.8}], "the parts' distances from each other, from an antisite's lattice site": [2.46], "other atoms far off any site, with that distance": [["Si", 0.82]]}}, {"form": 7, "energy, eV": {"r²SCAN": 1.65, "PBEsol": 1.93, "RPBE": 1.46}, "in r²SCAN": {"parts": [{"part": "Si vacancy", "site's depth under the top": 0.7}, {"part": "Rh vacancy", "site's depth under the top": 0.0}, {"part": "Si adatom", "height over the top": 1.46, "straight beneath": "no atom", "neighbours": {"Si": "1 at 2.29", "Rh": "1 at 2.43, 1 at 2.44"}}], "the parts' distances from each other": [2.45, 3.9, 3.37]}}], "hops, with energies likewise": [{"hop": 1, "from form": 3, "to form": 1, "moves": ["Si goes 2.1 Å, from Rh's site to Si's site"], "saddle, eV": {"r²SCAN": 0.88, "PBEsol": 0.98, "RPBE": 0.81}}, {"hop": 2, "from form": 1, "to form": 5, "moves": ["Si goes 1.84 Å, from Si's site to off the sites", "Rh goes 1.61 Å, from Rh's site to off the sites", "Si goes 1.17 Å, from Si's site to off the sites"], "saddle, eV": {"r²SCAN": 1.53, "PBEsol": 1.78, "RPBE": 1.42}}, {"hop": 3, "from form": 2, "to form": 6, "moves": ["Si goes 2.6 Å, from Si's site to Rh's site"], "saddle, eV": {"r²SCAN": 1.56, "PBEsol": 1.63, "RPBE": 1.35}}, {"hop": 4, "from form": 2, "to form": 5, "moves": ["Rh goes 1.94 Å, from Rh's site to off the sites", "Si goes 1.69 Å, from Si's site to off the sites", "Si goes 1.03 Å, from Si's site to off the sites"], "saddle, eV": {"r²SCAN": 1.63, "PBEsol": 1.85, "RPBE": 1.51}}, {"hop": 5, "from form": 4, "to form": 7, "moves": ["Si goes 1.7 Å"], "saddle, eV": {"r²SCAN": 1.68, "PBEsol": 1.92, "RPBE": 1.49}}, {"hop": 6, "from form": 3, "to form": 7, "moves": ["Si goes 3.54 Å, from Rh's site to off the sites"], "saddle, eV": {"r²SCAN": 2.02, "PBEsol": 2.33, "RPBE": 1.83}, "r²SCAN Vineyard prefactor from form 1, THz": 17.0}, {"hop": 7, "from form": 1, "to form": 2, "moves": ["Rh goes 2.76 Å, from Rh's site to Rh's site"], "saddle, eV": {"r²SCAN": 2.12, "PBEsol": 2.3, "RPBE": 1.93}, "r²SCAN Vineyard prefactor from form 1, THz": 31.0}, {"hop": 8, "from form": 6, "to form": 4, "moves": ["Rh goes 2.41 Å, from Rh's site to Rh's site", "Si goes 1.92 Å, from Rh's site to off the sites"], "saddle, eV": {"r²SCAN": 2.21, "PBEsol": 2.42, "RPBE": 1.98}, "r²SCAN Vineyard prefactor from form 1, THz": 110.0}, {"hop": 9, "from form": 1, "to form": 2, "moves": ["Rh goes 3.84 Å, from Rh's site to Rh's site"], "saddle, eV": {"r²SCAN": 2.26, "PBEsol": 2.57, "RPBE": 1.96}, "r²SCAN Vineyard prefactor from form 1, THz": 22.0}], "directions": {"along [001]": {"the hops in one period of r²SCAN's route, each in some orientation and sense": [7, 4, 2], "limiting hop": {"r²SCAN": 7, "PBEsol": 7, "RPBE": 7}, "migration barrier, eV": {"r²SCAN": 2.12, "PBEsol": 2.3, "RPBE": 1.93, "spread": "0.38 eV, or 18% of their mean size"}, "activation energy, with its formation, eV": {"r²SCAN": 3.22, "PBEsol": 3.41, "RPBE": 2.94, "spread": "0.47 eV, or 15% of their mean size"}, "rates": {"r²SCAN unstable mode, i THz": 3.3, "r²SCAN Vineyard prefactor from form 1, in the fixed cell, THz": 31.0, "log10 of the passages over one such saddle each way, per second, over the number of defects in the lowest form": {"100 °C": {"r²SCAN": -15.2, "PBEsol": -17.6, "RPBE": -12.5, "spread": 5.1}, "300 °C": {"r²SCAN": -5.2, "PBEsol": -6.8, "RPBE": -3.4, "spread": 3.4}, "400 °C": {"r²SCAN": -2.4, "PBEsol": -3.7, "RPBE": -0.9, "spread": 2.8}}}, "log10 of the defect's own diffusion coefficient at 300 °C, in cm²/s": {"r²SCAN": -19.6, "PBEsol": -21.3, "RPBE": -17.8}, "log10 of δD, in cm³/s": {"100 °C": {"r²SCAN": -51.6, "PBEsol": -54.4, "RPBE": -47.8, "spread": 6.6}, "300 °C": {"r²SCAN": -36.4, "PBEsol": -38.2, "RPBE": -33.8, "spread": 4.4}, "400 °C": {"r²SCAN": -32.1, "PBEsol": -33.8, "RPBE": -30.0, "spread": 3.8}}, "limiting saddle, in r²SCAN": {"moving atoms": [{"element": "Rh", "off the straight line": 0.11, "neighbours": {"Si": "1 at 2.16, 1 at 2.31, 1 at 2.34"}, "Bader charge": -0.92}], "structure": {"elements, in order": "Si15Rh15Si25Rh24", "positions": [[6.2845, -6.2844, 6.5252], [3.0813, 0.7398, 7.387], [5.4227, -7.7641, 8.8667], [6.2845, -1.6016, 6.5252], [7.7642, -3.9431, 7.387], [5.4227, -3.0813, 8.8667], [6.2845, 3.0813, 6.5252], [7.7642, 0.7398, 7.387], [5.4227, 1.6016, 8.8667], [10.9673, -1.6016, 6.5252], [12.447, -3.9431, 7.387], [10.1055, -3.0813, 8.8667], [1.6016, -1.6016, 6.5252], [3.0813, -3.9431, 7.387], [10.1055, 1.6016, 8.8667], [5.3975, -8.6511, 6.5], [8.6511, -6.3097, 7.4122], [6.3097, -5.3975, 8.8414], [5.3975, -3.9683, 6.5], [8.6511, -1.6269, 7.4122], [6.3097, -0.7147, 8.8414], [5.3975, 0.7146, 6.5], [8.6511, 3.056, 7.4122], [10.9925, -5.3975, 8.8414], [10.0803, -3.9683, 6.5], [3.9682, -6.3097, 7.4122], [10.9925, -0.7147, 8.8414], [10.0803, 0.7146, 6.5], [3.9682, -1.6269, 7.4122], [1.6268, -0.7147, 8.8414], [8.6302, -5.4217, 9.6888], [6.265, -6.2575, 11.2316], [3.1114, 0.6543, 11.7759], [5.3033, -7.5439, 13.7571], [8.594, -5.1498, 14.2591], [8.6359, -0.7249, 9.6768], [6.2803, -1.6089, 11.1974], [7.746, -3.9287, 12.0384], [5.4046, -3.0804, 13.6454], [8.6048, -0.6529, 14.2721], [8.6534, 3.9507, 9.7137], [6.2592, 3.0835, 11.2148], [7.7742, 0.7711, 12.0447], [5.3078, 1.5061, 13.6074], [8.3351, 3.9514, 14.3727], [3.9514, -5.4154, 9.6742], [10.9665, -1.5879, 11.196], [12.4423, -3.9862, 12.1014], [10.1027, -3.0709, 13.5933], [3.8992, -5.3597, 14.3095], [3.9543, -0.7516, 9.6543], [1.5995, -1.564, 11.2425], [3.0527, -3.9228, 12.0575], [10.0508, 1.4917, 13.7045], [4.2018, -0.9856, 14.4806], [7.7067, -7.7141, 9.6849], [5.4122, -8.6462, 11.2603], [8.583, -6.3929, 12.0977], [6.2735, -5.3551, 13.5196], [7.7336, -3.0804, 9.7222], [5.3751, -3.9315, 11.1857], [8.6592, -1.5983, 11.9928], [6.3084, -0.6962, 13.4419], [7.7727, -2.9738, 14.2549], [7.744, 1.6392, 9.7337], [5.4127, 0.7421, 11.1264], [8.6817, 3.0956, 12.1094], [10.8197, -5.4559, 13.493], [7.7432, 1.6211, 14.2913], [12.429, -3.0796, 9.7525], [10.0601, -3.9707, 11.1823], [3.9446, -6.2801, 12.0277], [10.9584, -0.7403, 13.4825], [12.4116, -3.1489, 14.325], [3.0504, -3.0574, 9.729], [10.0839, 0.7515, 11.1869], [3.9055, -1.5826, 12.0571], [2.5186, 0.5168, 13.8489], [3.038, -3.1001, 14.2918]]}}}, "across [001]": {"the hops in one period of r²SCAN's route, each in some orientation and sense": [9, 7], "limiting hop": {"r²SCAN": 9, "PBEsol": 9, "RPBE": 9}, "migration barrier, eV": {"r²SCAN": 2.26, "PBEsol": 2.57, "RPBE": 1.96, "spread": "0.61 eV, or 27% of their mean size"}, "activation energy, with its formation, eV": {"r²SCAN": 3.35, "PBEsol": 3.68, "RPBE": 2.98, "spread": "0.70 eV, or 21% of their mean size"}, "rates": {"r²SCAN unstable mode, i THz": 1.7, "r²SCAN Vineyard prefactor from form 1, in the fixed cell, THz": 22.0, "log10 of the passages over one such saddle each way, per second, over the number of defects in the lowest form": {"100 °C": {"r²SCAN": -17.2, "PBEsol": -21.3, "RPBE": -13.1, "spread": 8.2}, "300 °C": {"r²SCAN": -6.5, "PBEsol": -9.2, "RPBE": -3.9, "spread": 5.3}, "400 °C": {"r²SCAN": -3.6, "PBEsol": -5.9, "RPBE": -1.3, "spread": 4.6}}}, "log10 of the defect's own diffusion coefficient at 300 °C, in cm²/s": {"r²SCAN": -21.2, "PBEsol": -23.9, "RPBE": -18.6}, "log10 of δD, in cm³/s": {"100 °C": {"r²SCAN": -53.7, "PBEsol": -58.1, "RPBE": -48.7, "spread": 9.4}, "300 °C": {"r²SCAN": -37.9, "PBEsol": -40.8, "RPBE": -34.6, "spread": 6.2}, "400 °C": {"r²SCAN": -33.5, "PBEsol": -36.0, "RPBE": -30.7, "spread": 5.3}}, "limiting saddle, in r²SCAN": {"moving atoms": [{"element": "Rh", "off the straight line": 1.44, "neighbours": {"Si": "1 at 2.16, 1 at 2.23"}, "Bader charge": -1.03}], "structure": {"elements, in order": "Si15Rh15Si25Rh24", "positions": [[6.2845, -6.2844, 6.5252], [3.0813, 0.7398, 7.387], [5.4227, -7.7641, 8.8667], [6.2845, -1.6016, 6.5252], [7.7642, -3.9431, 7.387], [5.4227, -3.0813, 8.8667], [6.2845, 3.0813, 6.5252], [7.7642, 0.7398, 7.387], [5.4227, 1.6016, 8.8667], [10.9673, -1.6016, 6.5252], [12.447, -3.9431, 7.387], [10.1055, -3.0813, 8.8667], [1.6016, -1.6016, 6.5252], [3.0813, -3.9431, 7.387], [10.1055, 1.6016, 8.8667], [5.3975, -8.6511, 6.5], [8.6511, -6.3097, 7.4122], [6.3097, -5.3975, 8.8414], [5.3975, -3.9683, 6.5], [8.6511, -1.6269, 7.4122], [6.3097, -0.7147, 8.8414], [5.3975, 0.7146, 6.5], [8.6511, 3.056, 7.4122], [10.9925, -5.3975, 8.8414], [10.0803, -3.9683, 6.5], [3.9682, -6.3097, 7.4122], [10.9925, -0.7147, 8.8414], [10.0803, 0.7146, 6.5], [3.9682, -1.6269, 7.4122], [1.6268, -0.7147, 8.8414], [8.6332, -5.4187, 9.6759], [6.2889, -6.2827, 11.235], [3.0755, 0.7412, 12.0238], [5.4661, -7.7389, 13.563], [8.6517, -5.26, 14.2674], [8.6293, -0.7286, 9.6706], [6.3219, -1.544, 11.2399], [7.7284, -3.9265, 12.0512], [5.4183, -3.1646, 13.683], [8.5638, -0.6614, 14.2362], [8.6253, 3.936, 9.6796], [6.2888, 3.1256, 11.1955], [7.74, 0.6883, 12.0967], [5.6265, 1.627, 13.386], [8.6365, 4.0852, 14.2521], [3.9499, -5.4068, 9.6783], [10.9665, -1.5837, 11.211], [12.4408, -3.9279, 12.0612], [10.1177, -3.0373, 13.6497], [3.9045, -5.3089, 14.2539], [3.9573, -0.745, 9.6982], [1.5834, -1.5968, 11.1955], [3.0866, -3.9112, 12.0506], [10.1092, 1.6128, 13.5958], [3.841, -0.6678, 14.3346], [7.7481, -7.7445, 9.7306], [5.3659, -8.6306, 11.1376], [8.621, -6.3255, 12.0622], [6.3128, -5.4637, 13.5249], [7.7362, -3.066, 9.7163], [5.4082, -3.9398, 11.1825], [8.6169, -1.5865, 12.0302], [4.7674, 1.12, 15.2984], [7.7384, -3.0413, 14.2457], [7.7115, 1.6171, 9.7329], [5.4253, 0.7191, 11.2023], [8.6368, 3.0695, 12.0251], [10.9712, -5.3817, 13.487], [7.8072, 1.5943, 14.3242], [12.397, -3.0641, 9.7293], [10.0447, -3.953, 11.1862], [3.9641, -6.2572, 12.0085], [10.9471, -0.686, 13.4665], [12.501, -3.0143, 14.2665], [3.0519, -3.046, 9.748], [10.0634, 0.7379, 11.166], [4.0468, -1.5781, 12.0944], [1.6278, -0.6331, 13.43], [3.0808, -3.0189, 14.2742]]}}}}, "for reference, copper's vacancy on (111), calculated alike": {"migration barrier, eV": {"r²SCAN": 0.74, "PBEsol": 0.75, "RPBE": 0.63}, "activation energy, with its formation, eV": {"r²SCAN": 1.61, "PBEsol": 1.68, "RPBE": 1.35}}, "run_times": ["r²SCAN relaxation of the crystal, and its stresses in each functional, in the DFT code (8 atoms): 77 s on 16 vCPUs (AMD EPYC).", "r²SCAN relaxation of the clean face in the DFT code (16 atoms): 21 s on 16 vCPUs (AMD EPYC).", "r²SCAN relaxation, 4 runs (79 to 80 atoms): 33 to 112 s each on 16 vCPUs (AMD EPYC, Intel Xeon, Intel Xeon 6975P-C).", "r²SCAN single point, with a search for lower electronic states, in the DFT code (80 atoms): 19 s on one H100.", "PBEsol single point, with a search for lower electronic states, in the DFT code, 17 runs (79 to 80 atoms): 87 to 268 s each on 16 vCPUs (AMD EPYC, AMD EPYC 9755, Intel Xeon, Intel Xeon 6975P-C, Intel Xeon Platinum 8488C).", "RPBE single point, with a search for lower electronic states, in the DFT code, 17 runs (79 to 80 atoms): 94 to 700 s each on 16 vCPUs (AMD EPYC, AMD EPYC 9755, Intel Xeon, Intel Xeon 6975P-C, Intel Xeon Platinum 8488C).", "r²SCAN vibrations in the DFT code (80 atoms): 110 s on one H100.", "search for forms and paths on a learned potential (79 atoms): 1,038 s on 16 vCPUs (Intel Xeon).", "r²SCAN single points on proposed structures in the DFT code, 5 runs (79 atoms): 223 to 444 s each on 16 vCPUs (Intel Xeon, Intel Xeon 6975P-C).", "r²SCAN climbing-image elastic band in the DFT code, 3 runs (79 atoms): 1,047 to 1,203 s each on 16 vCPUs (Intel Xeon, Intel Xeon 6975P-C).", "r²SCAN relaxation, 4 runs (79 atoms): 10 to 14 s each on one H100.", "r²SCAN climbing-image elastic band in the DFT code, 10 runs (79 atoms): 24 to 51 s each on one H100.", "r²SCAN single point, with a search for lower electronic states, in the DFT code, 16 runs (79 atoms): 234 to 818 s each on 16 vCPUs (AMD EPYC, AMD EPYC 9755, Intel Xeon, Intel Xeon 6975P-C, Intel Xeon Platinum 8488C).", "r²SCAN vibrations, for some of the atoms, in the DFT code, 12 runs (79 atoms): 102 to 121 s each on one H100."]}